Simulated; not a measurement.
{"formula": "Mg3Te2Se", "space_group": "Cc", "property": "self-trapping of a carrier as a small polaron", "of": {"carrier": "electron"}, "method": {"name": "r²SCAN+rVV10 supercell at one k-point, searched from several distortions in PBEsol, with the carrier's self-interaction avoided by taking its energy from an orbital of the distorted, neutral cell and its forces from a run with a twentieth of it", "program": "VASP 6.6.1, with our DFT code for the permittivities", "known_error": "In 34 cases in oxides and halides, of which only three were free holes, it agreed with measurement on whether a carrier traps itself."}, "notes": ["A starting distortion around a single atom was calculated for Mg, and for no other element.", "Only a few of the crystal's bonds and sites were distorted, so a trap elsewhere isn't ruled out.", "The values leave out spin–orbit coupling.", "The remaining notes are on the crystal's structure and ground state.", "The gap in r²SCAN+rVV10 is typically 20 to 30% too narrow, by our tests.", "With spin–orbit coupling a gap in r²SCAN+rVV10 is usually too narrow, so it needn't be nearer the real one than the gap without."], "structure": {"cell": {"a": 7.672, "b": 13.301, "c": 7.658, "beta": 109.33}, "sites": [["Mg", "4a", 0, 0.0735, 0], ["Mg", "4a", 0.0055, 0.239, 0.5225], ["Mg", "4a", 0.0302, 0.416, 0.023], ["Te", "4a", 0.3851, 0.0843, 0.1393], ["Te", "4a", 0.3874, 0.254, 0.6392], ["Se", "4a", 0.3868, 0.4202, 0.1406]], "relaxed_in": "r²SCAN+rVV10", "starting_structure": "a calculated one from the Alexandria database"}, "values": {"trapping_energy_eV": 0.0}, "ground_state": {"method": "r²SCAN+rVV10", "program": "our DFT code", "energy_above_hull_meV_per_atom": 18, "magnetic_order": "none"}, "notes_on_the_results": {"notes": ["The supercell has 48 atoms, and its images lie 11.7 Å apart. In that cell, at one mean-value k-point, away from Γ, VASP relaxed four starting distortions with PBEsol, in which none bound the electron, and then the likeliest of them with r²SCAN+rVV10. In r²SCAN+rVV10, at that k-point, the undistorted cell's lowest empty orbital is 41% on Mg, 38% on Te and 22% on Se, counting only what lies within spheres about the atoms, which would miss much of it if it is s-like.", "No self-trapped electron was found. From the likeliest starting structure it spread too far to count as localised in both functionals, even when the forces that it exerts on the atoms were artificially increased. So the trapping energy is given as 0. A large polaron, wider than the cell, isn't ruled out."]}, "run_times": {"this_property": ["Our DFT code, r²SCAN single point, 2 runs (12 atoms): 9 s (3×3×3 k-mesh) and 24 s (5×5×5 k-mesh) on 4 vCPUs (AMD EPYC).", "Our DFT code, r²SCAN single point with band energies (12 atoms, 3×3×3 k-mesh, bands at 72 k-points): 13 s on 16 vCPUs (AMD EPYC).", "Our DFT code, r²SCAN single point with band energies (12 atoms, 3×3×3 k-mesh, bands at 13 k-points): 17 s on 4 vCPUs (AMD EPYC).", "Our DFT code, r²SCAN DFPT Γ-point phonons, permittivity and Born charges with their ground state (12 atoms, 3×3×3 k-mesh, further k-points of its own for the field's response): 80 s on 16 vCPUs (AMD EPYC).", "pydefect, finite-size charge corrections: 3 s on 4 vCPUs (AMD EPYC)."]}}